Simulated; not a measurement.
{"formula": "C5H5BO4", "space_group": "P2_1/c", "property": "effective masses", "method": {"name": "r²SCAN+rVV10 without spin–orbit coupling or phonons, as the bare bands' conductivity masses, averaged over each edge's carriers at 300 K", "program": "The DFT code and BoltzTraP2 26.3.1", "known_error": "We have no test on crystals of molecules or on bands as narrow as its electrons', whose masses depend strongly on the functional, and whose real carriers often hop as small polarons."}, "notes": ["A carrier's mass is the harmonic mean over directions.", "The distance to the next band is the least at one k-point, among the states within 0.1 eV of the edge.", "Coordinates of k are in the reciprocal axes of the conventional cell.", "The remaining notes are on the crystal's structure and ground state.", "In a crystal of molecules, the gap in r²SCAN+rVV10 was typically 35 to 45% narrower than by G₀W₀ in our tests."], "values": {"electron_mass_mₑ": 10, "electron_masses_by_direction_mₑ": {"at 11° from a": 6.5, "at 11° from the normal to the ab plane": 10, "along b": 25}, "electron_density_of_states_mass_mₑ": 11, "effective_density_of_conduction_states_at_300_K_per_cm3": 8.9e+20, "conduction_bottom_at": "zone-boundary point k = (0.5, 0, 0)", "distance_to_the_next_conduction_band_eV": 0.0, "hole_mass_mₑ": 2.5, "hole_masses_by_direction_mₑ": {"along a": 0.91, "along b": 20, "normal to the ab plane": 26}, "hole_density_of_states_mass_mₑ": 4.6, "effective_density_of_valence_states_at_300_K_per_cm3": 2.5e+20, "valence_top_at": "Γ", "distance_to_the_next_valence_band_eV": 0.0}, "structure": {"cell": {"a": 3.566, "b": 14.152, "c": 11.149, "beta": 96.02}, "sites": [["C", "4e", 0.0606, 0.1321, 0.1908], ["C", "4e", 0.0854, 0.7427, 0.9236], ["C", "4e", 0.129, 0.5976, 0.411], ["C", "4e", 0.2228, 0.6778, 0.4861], ["C", "4e", 0.4133, 0.6786, 0.6066], ["H", "4e", 0.1898, 0.1006, 0.2729], ["H", "4e", 0.2272, 0.5391, 0.0782], ["H", "4e", 0.2004, 0.5247, 0.4295], ["H", "4e", 0.2359, 0.0959, 0.7028], ["H", "4e", 0.4558, 0.7483, 0.6491], ["B", "4e", 0.0816, 0.6347, 0.9522], ["O", "4e", 0.0873, 0.2284, 0.1847], ["O", "4e", 0.1048, 0.0721, 0.6258], ["O", "4e", 0.2686, 0.6057, 0.0579], ["O", "4e", 0.4784, 0.1064, 0.839]], "relaxed_in": "r²SCAN+rVV10", "starting_structure": "a measured one from the Crystallography Open Database"}, "ground_state": {"method": "r²SCAN+rVV10", "program": "dft", "energy_above_hull_meV_per_atom": 308, "magnetic_order": "none"}, "notes_on_the_results": {"notes": ["The remaining notes are on the crystal's structure and ground state.", "Its volume ends 5% smaller than in the measured structure from which it began. The calculation leaves out thermal and zero-point expansion."]}, "run_times": {"this_property": ["r²SCAN+rVV10 single point with band energies, 6 runs (60 atoms, 16 k-points): from 8 s (bands at 38 k-points) to 77 s (bands at 320 k-points) on 16 vCPUs, summing to 4.3 min.", "BoltzTraP2, band interpolation and Boltzmann transport (60 atoms, 8 bands, 448 irreducible k-points): 5 s on 4 vCPUs (AMD EPYC).", "Together these used 69 vCPU-minutes."]}}